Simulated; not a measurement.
{"formula": "Ba2Pd4BiAs3", "space_group": "P-4m2", "property": "relaxed structure and formation energy", "method": {"name": "r²SCAN", "program": "dft", "known_error": "On compounds other than oxides and halides in our tests, it missed measured formation enthalpies by 0.06 eV per atom and volumes by 1.6% on average. Its competing phases and elements may have used any of our builds. Put on one zero, their energies agreed within 0.13 meV per atom in nine of ten, but about one magnetic run in fifty ended in another state."}, "notes": ["A learned potential took the relaxation's first steps, and DFT finished it. No distortion of lower symmetry was looked for, except any that an order of spins or orbitals brings, so the crystal may be unstable against one.", "The values with spin–orbit coupling rest on a further run, with no atom moved. All the others leave it out.", "The hull is built from a list of measured and predicted phases of these elements, in the same method. Most of those were relaxed by a learned potential and then loosely by DFT, which in a few left the potential's cell as it was.", "In our tests the cohesive energies of 22 transition metals missed by 0.4 eV per atom on average, and a compound carries its elements' errors in proportion.", "Without spin–orbit coupling, which lowers free atoms of Tl, Pb, Bi and Po, the cohesive energy is too high.", "The states at the Fermi level are averaged over about 0.1 eV.", "A label such as Pd1 counts that element's sites, in the structure's order.", "Our list of phases has no other structure of this formula, so none was compared."], "values": {"formation_energy_eV_per_atom": -0.768, "energy_above_hull_meV_per_atom": 46, "cohesive_energy_eV_per_atom": 3.9, "band_gap_eV": 0.0, "states_at_fermi_level_per_eV_per_atom": 0.53, "unenhanced_sommerfeld_coefficient_mJ_per_K2_per_mol_of_atoms": 1.25, "density_g_per_cm3": 8.42, "volume_Å3_per_atom": 22.36, "magnetic_order": "none", "formation_energy_with_spin_orbit_eV_per_atom": -0.759, "band_gap_with_spin_orbit_eV": 0.0, "states_at_fermi_level_with_spin_orbit_per_eV_per_atom": 0.53, "dimensions_of_bonding": 3, "is_polar": false, "nearest_neighbours_Å": {"Pd–As": 2.56, "Pd–Bi": 2.73, "Ba–Pd": 3.41}, "neighbours": {"Ba": "8 Pd (4 at 3.41 and 4 at 3.50 Å), 6 As (4 at 3.49 and 2 at 3.61 Å) and 2 Bi at 3.61 Å [1 more As at 3.77 Å]", "Pd1 and Pd2": "4 As at 2.62 Å, 4 Pd at 3.25 Å and 4 Ba at 3.41 Å [PdAs₄ tetrahedron, angles 103 to 123°]", "Pd3": "3 As (1 at 2.56 and 2 at 2.73 Å), 2 Bi at 2.73 Å and 4 Ba at 3.50 Å", "Bi": "4 Pd at 2.73 Å, 4 As at 3.25 Å and 4 Ba at 3.61 Å", "As1": "4 Pd at 2.73 Å, 4 Bi at 3.25 Å and 4 Ba at 3.61 Å", "As2": "5 Pd (1 at 2.56 and 4 at 2.62 Å) and 4 Ba at 3.49 Å"}, "lowest_mixture_of_other_formulas": [{"formula": "BaPd2As2", "space_group": "I4/mmm", "share_of_atoms": 0.75, "formation_energy_eV_per_atom": -0.852, "structure_is_from": "the Materials Project"}, {"formula": "BaPd2Bi2", "space_group": "P2_1/m", "share_of_atoms": 0.25, "formation_energy_eV_per_atom": -0.698, "structure_is_from": "the Materials Project"}], "energy_above_that_mixture_meV_per_atom": 46}, "structure": {"cell": {"a": 4.595, "c": 10.593}, "sites": [["Ba", "2g", 0, 0.5, 0.2374], ["Pd", "1a", 0, 0, 0], ["Pd", "1b", 0.5, 0.5, 0], ["Pd", "2g", 0, 0.5, 0.6401], ["Bi", "1c", 0.5, 0.5, 0.5], ["As", "1d", 0, 0, 0.5], ["As", "2g", 0, 0.5, 0.8818]], "relaxed_in": "r²SCAN", "before_relaxation": {"source": "a calculated one from the Alexandria database", "space_group": "P-4m2", "cell": {"a": 4.616, "c": 10.748}, "sites": [["Ba", "2g", 0, 0.5, 0.2362], ["Pd", "1a", 0, 0, 0], ["Pd", "1b", 0.5, 0.5, 0], ["Pd", "2g", 0, 0.5, 0.6413], ["Bi", "1c", 0.5, 0.5, 0.5], ["As", "1d", 0, 0, 0.5], ["As", "2g", 0, 0.5, 0.881]]}}, "notes_on_the_results": {"notes": ["Through its 6 As, Ba shares faces with 2 Ba, edges with 2 Ba, 9 Pd and 2 Bi, and corners with 8 Ba (Ba–As–Ba 126 to 138°), 10 Pd and 4 Bi. Through their 4 As, Pd1 and Pd2 each share edges with 4 Ba and 4 Pd, and corners with 8 Ba and 8 Pd (Pd–As–Pd 119 to 123°). Through its 3 As, Pd3 shares edges with 5 Ba and 2 Bi, and corners with 2 Ba, 10 Pd (Pd–As–Pd 107 to 119°) and 4 Bi. Through its 4 As, Bi shares edges with 4 Ba, 4 Pd and 4 Bi, and corners with 8 Ba, 8 Pd and 4 Bi (Bi–As–Bi 180°).", "The formation energy is relative to bcc Ba, fcc Pd (ferromagnetic in r²SCAN, unlike the real metal; the moments lower that metal by about 10 meV per Pd atom), rhombohedral Bi and black As (not its usual form).", "No lower state came from starting with parallel or opposed spins."]}, "run_times": {"relaxation_and_ground_state": ["The learned potential PET-MAD, first guess at the structure, which DFT may not use (10 atoms): 20 s on 4 vCPUs (AMD EPYC).", "r²SCAN single point, 8 runs: from 13 s (10 atoms, 144 k-points, light settings) to 57 s (20 atoms, 72 k-points, spin-polarised, light settings) on 4 vCPUs (AMD EPYC), summing to 3.3 min.", "r²SCAN single point, 2 runs (20 atoms, 72 k-points, spin-polarised, light settings): 24 to 33 s each on 16 vCPUs (AMD EPYC).", "r²SCAN relaxation (10 atoms, 192 k-points, 5 steps): 15 s on 16 vCPUs (AMD EPYC).", "r²SCAN single point with band energies (10 atoms, 196 k-points, bands at 121 k-points): 17 s on 16 vCPUs (AMD EPYC).", "r²SCAN single point with density of states (10 atoms, 147 k-points, 1,176-point k-mesh for the density of states): 16 s on 16 vCPUs (AMD EPYC).", "r²SCAN+SOC single point with density of states (10 atoms, 147 k-points, 1,176-point k-mesh for the density of states): 50 s on 16 vCPUs (AMD EPYC).", "Together these used 56 vCPU-minutes."]}}